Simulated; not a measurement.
{"formula": "Cu2CdSnTeSe3", "space_group": "Cm", "property": "surface energy and work function", "of": {"face": "(1 1 0)", "terminations": ["half a plane of Cd, with Te at 0.59 Å beneath it as cut", "half a plane of Cd, with Se at 0.60 Å beneath it as cut"]}, "method": {"name": "r²SCAN+rVV10 on a slab", "program": "dft", "known_error": "In our r²SCAN tests, work functions were 0.2 eV too low on average and up to 0.7 (37 faces of 16 crystals), and five elements' mean surface energies within 21% of measurement; compounds' are untested."}, "notes": ["The surface stress is rough: in our test on one face of a metal, it went from 0.8 to 1.9 N/m with the mesh and the thickness.", "The cut leaves half of one plane on each side, and a face that ends in a whole plane can have very different values.", "The cut breaks 3.9 Cd–Se (2.66 Å), 2.6 Cu–Se (2.42 Å), 2.6 Cu–Te (2.55 Å) and 1.3 Cd–Te (2.80 Å) bonds per nm², for the two new faces together.", "The slab's two sides differ, so its energy and stress are their means, and any pair of numbers is in the order of the terminations.", "The slab is bare and stoichiometric. A learned potential (PET-OMat) chose its cut and starting positions, from which r²SCAN+rVV10 relaxed it, with its middle held. A reconstruction may have been missed, and no other thickness was tried.", "The values leave out spin–orbit coupling.", "The remaining notes are on the crystal's structure and ground state.", "r²SCAN+rVV10 puts Cu's and Ag's filled d levels too high, so such a compound's gap is typically 0.6 to 1.1 eV too narrow, and can close."], "caution": "Some of these results are doubtful; see the notes after them.", "structure": {"cell": {"a": 8.385, "b": 8.365, "c": 7.141, "beta": 125.45}, "sites": [["Cu", "4b", 0, 0.237, 0], ["Cd", "2a", 0.4948, 0, 0.4763], ["Sn", "2a", 0.98, 0, 0.4839], ["Te", "2a", 0.383, 0, 0.777], ["Se", "2a", 0.8825, 0, 0.7668], ["Se", "4b", 0.352, 0.257, 0.2074]], "relaxed_in": "r²SCAN+rVV10", "starting_structure": "a calculated one from the Open Quantum Materials Database", "slab": {"atoms": 48, "thickness_A": 15.9, "surface_cell": {"a": 7.14, "b": 11.04, "gamma": 101.9}}}, "values": {"mean_surface_energy_J_per_m2": 0.58, "work_function_eV": null, "mean_tensile_surface_stress_averaged_over_directions_N_per_m": 0.1, "outer_atoms_move_out_from_slab_middle_A": [{"Cd": -1.44}, {"Cd": -1.43}]}, "ground_state": {"method": "r²SCAN+rVV10", "program": "dft", "energy_above_hull_meV_per_atom": 21, "magnetic_order": "none"}, "notes_on_the_results": {"notes": ["The crystal has next to no gap, but the slab has one of 0.46 eV, and its Fermi level is taken at the middle of that. So its levels are unreliable, and aren't given as values.", "Relaxing moves Cd atoms by up to 1.5 Å, so the values are of a face that has rearranged, and may no longer end as it was cut.", "Another cut of this face gives 0.63 J/m², as the mean of its two sides."]}, "run_times": {"this_property": ["The learned potential PET-OMat, first guess at the structure, which DFT may not use (8 atoms): 7 s on 4 vCPUs (Intel Xeon).", "The learned potential PET-OMat, screening and relaxations of candidate slabs, 3 runs (at most 112 atoms): from 38 s (1 face) to 2.3 min (13 faces) on 16 vCPUs (Intel Xeon), summing to 4.0 min.", "r²SCAN+rVV10 relaxation in a fixed cell, 5 runs (cell with vacuum): from 82 s (24 atoms, 36 k-points, 5 steps) to 7.5 min (48 atoms, 24 k-points, 10 steps) on 16 vCPUs (AMD EPYC), summing to 18 min.", "r²SCAN+rVV10 single point, 9 runs: from 48 s (8 atoms, 1,200 k-points) to 3.2 min (16 atoms, 650 k-points) on 16 vCPUs (AMD EPYC), summing to 18 min.", "r²SCAN+rVV10 single point with band energies, 2 runs (cell with vacuum): 3.0 min (24 atoms, 100 k-points, bands at 38 k-points) and 4.7 min (48 atoms, 40 k-points, bands at 17 k-points) on 16 vCPUs (AMD EPYC).", "Together these used 13 vCPU-hours.", "These runs were for 5 cuts of its faces together."]}}